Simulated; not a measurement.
{"formula": "NbP2S8", "space_group": "P-4n2", "property": "phonon spectrum", "method": {"name": "harmonic phonons by finite displacements in r²SCAN", "program": "The DFT code for the forces and phonopy 4.13 for the interpolation, with our own scripts for the force constants and sums", "known_error": "In our tests of r²SCAN on insulators without moments, the highest optical frequency at Γ, without any longitudinal shift, was typically 1.3% from the measured one (91 crystals) and the entropy at 298 K 1.2% (62), with nine in ten within about 6 and 4%, but one soft polar mode was 30% too low."}, "notes": ["The force constants are from frozen waves at 6 distinct wavevectors, on a superlattice that is at least 15 Å across.", "The LO–TO splitting is from Born charges and ε∞ found by perturbation theory with r²SCAN.", "The optical frequencies at Γ are without the shift of the longitudinal modes.", "The sums over the modes are given whether or not the crystal survives to each temperature, and leave out anharmonicity and thermal expansion.", "An instability between the calculated wavevectors could be missed, as could a weak one to a uniform strain.", "The Debye temperature is that of a Debye spectrum with the same mean frequency, and can lie far from the usual one, which rests on the sound waves.", "The dispersion's lines are in the reciprocal axes of the conventional cell, and run from Γ up to the wave that doubles the primitive cell. A point with * is interpolated, which is least sure for the lowest branches, and can make a real mode imaginary. At ζ = 0 the longitudinal modes have their shift for that direction. Only the lowest and the highest modes are listed, and … stands for the rest.", "The remaining notes are on the crystal's structure and ground state.", "The gap in r²SCAN is typically 20 to 30% too narrow, by our tests."], "caution": "The crystal's structure or ground state is in some doubt; see the notes after the results.", "values": {"has_imaginary_modes": false, "highest_frequency_cm-1": 659, "optical_frequencies_at_gamma_cm-1": [25, 25, 50, 61, 61, 68, 68, 69, 72, 93, 94, 95, 97, 97, 102, 105, 105, 113, 120, 122, 122, 127, 130, 130, 130, 134, 136, 136, 138, 138, 149, 149, 156, 156, 159, 167, 167, 167, 168, 171, 171, 171, 173, 177, 177, 197, 198, 198, 206, 208, 208, 214, 220, 220, 222, 222, 223, 226, 226, 228, 229, 235, 240, 241, 245, 245, 254, 256, 256, 276, 276, 276, 277, 277, 287, 287, 291, 291, 293, 305, 308, 308, 308, 310, 310, 321, 324, 324, 328, 339, 339, 351, 352, 378, 378, 379, 379, 380, 382, 382, 385, 395, 395, 458, 458, 465, 465, 518, 519, 544, 562, 569, 569, 570, 570, 582, 582, 584, 587, 590, 590, 635, 637, 637, 638, 642, 642, 650, 651], "highest_longitudinal_frequency_at_gamma_cm-1": 655, "frequencies_at_zone_boundary_cm-1": {"Z": [19, 19, 31, 31, 39, 39, 52, 52, 76, 76, 79, 79, 86, 86, 95, 95, 101, 101, 111, 111, 118, 118, 121, 121, 123, 123, 131, 131, 133, 133, 145, 145, 146, 146, 146, 146, 155, 155, 162, 162, 171, 171, 172, 172, 173, 173, 176, 176, 198, 198, 201, 201, 208, 208, 217, 217, 223, 223, 223, 223, 223, 223, 225, 225, 238, 238, 248, 248, 248, 248, 253, 253, 275, 275, 278, 278, 284, 284, 289, 289, 290, 290, 308, 308, 308, 308, 310, 310, 322, 322, 326, 326, 338, 338, 351, 351, 378, 378, 380, 380, 380, 380, 383, 383, 395, 395, 458, 458, 463, 463, 518, 518, 557, 557, 570, 570, 570, 570, 584, 584, 587, 587, 588, 588, 633, 633, 633, 633, 645, 645, 653, 653], "R": [20, 20, 32, 32, 45, 45, 63, 63, 65, 65, 77, 77, 89, 89, 98, 98, 102, 102, 107, 107, 114, 114, 118, 118, 125, 125, 128, 128, 135, 135, 143, 143, 146, 146, 148, 148, 157, 157, 165, 165, 168, 168, 173, 173, 175, 175, 182, 182, 196, 196, 200, 200, 205, 205, 212, 212, 220, 220, 224, 224, 225, 225, 231, 231, 239, 239, 241, 241, 249, 249, 264, 264, 271, 271, 278, 278, 279, 279, 289, 289, 295, 295, 306, 306, 309, 309, 311, 311, 322, 322, 323, 323, 339, 339, 352, 352, 378, 378, 380, 380, 380, 380, 383, 383, 395, 395, 460, 460, 464, 464, 518, 518, 553, 553, 570, 570, 573, 573, 584, 584, 587, 587, 588, 588, 632, 632, 637, 637, 642, 642, 654, 654], "X": [20, 20, 28, 28, 44, 44, 58, 58, 62, 62, 74, 74, 87, 87, 94, 94, 100, 100, 112, 112, 114, 114, 121, 121, 124, 124, 132, 132, 137, 137, 140, 140, 142, 142, 152, 152, 154, 154, 162, 162, 170, 170, 173, 173, 177, 177, 182, 182, 195, 195, 202, 202, 205, 205, 213, 213, 219, 219, 223, 223, 227, 227, 231, 231, 238, 238, 244, 244, 250, 250, 263, 263, 274, 274, 276, 276, 280, 280, 289, 289, 297, 297, 306, 306, 309, 309, 311, 311, 324, 324, 325, 325, 340, 340, 352, 352, 378, 378, 379, 379, 381, 381, 386, 386, 395, 395, 461, 461, 470, 470, 519, 519, 552, 552, 570, 570, 576, 576, 582, 582, 586, 586, 590, 590, 635, 635, 640, 640, 642, 642, 650, 650], "M": [23, 23, 26, 26, 47, 47, 56, 56, 66, 66, 80, 80, 89, 89, 94, 94, 99, 99, 99, 99, 107, 107, 123, 123, 128, 128, 133, 133, 137, 137, 140, 140, 142, 142, 150, 150, 152, 152, 168, 168, 171, 171, 171, 171, 179, 179, 190, 190, 195, 195, 197, 197, 203, 203, 211, 211, 216, 216, 222, 222, 226, 226, 235, 235, 240, 240, 244, 244, 253, 253, 268, 268, 270, 270, 276, 276, 280, 280, 284, 284, 301, 301, 306, 306, 309, 309, 311, 311, 321, 321, 324, 324, 341, 341, 352, 352, 378, 378, 379, 379, 381, 381, 386, 386, 395, 395, 458, 458, 477, 477, 518, 518, 550, 550, 568, 568, 577, 577, 582, 582, 586, 586, 590, 590, 635, 635, 640, 640, 642, 642, 650, 650], "A": [34, 39, 41, 41, 45, 46, 48, 62, 62, 65, 77, 77, 77, 89, 95, 98, 98, 105, 105, 107, 116, 117, 119, 121, 125, 126, 126, 133, 133, 133, 140, 142, 142, 144, 151, 151, 156, 158, 158, 166, 171, 171, 171, 172, 177, 178, 181, 194, 194, 197, 198, 198, 201, 207, 210, 210, 214, 214, 219, 223, 224, 227, 235, 235, 239, 239, 243, 243, 247, 260, 265, 266, 266, 270, 277, 279, 279, 281, 285, 285, 298, 298, 305, 307, 307, 309, 310, 312, 321, 321, 323, 323, 338, 340, 352, 352, 378, 378, 380, 380, 380, 382, 383, 383, 395, 395, 458, 458, 469, 469, 517, 518, 547, 554, 570, 570, 576, 576, 584, 584, 585, 588, 588, 590, 630, 635, 635, 637, 642, 645, 645, 659]}, "dispersion_cm-1": {"(ζ, 0, 0)": {"ζ = 0": [0, 0, 0, 25, 25, 51, 61, 61, 68, 69, 69, 72, 93, 94, 95, 97, 97, 102, 105, 106, 113, "…", 638, 642, 644, 650, 651], "ζ = 1/4*": [9, 15, 27, 30, 31, 41, 56, 60, 65, 66, 76, 81, 83, 87, 94, "…", 639, 641, 643, 650, 651], "ζ = 1/2": [21, 21, 28, 28, 44, 44, 58, 58, 62, 62, 74, 74, 87, 87, 94, 94, 100, 100, 112, 112, 114, 114, 121, 121, 124, 124, 132, 132, 137, 137, "…", 590, 590, 635, 635, 639, 639, 642, 642, 651, 651]}, "(ζ, ζ, 0)": {"ζ = 0": [0, 0, 0, 25, 25, 51, 61, 61, 68, 69, 69, 72, 93, 94, 95, 97, 97, 102, 105, 106, 113, "…", 638, 642, 644, 650, 651], "ζ = 1/4*": [14, 23, 31, 32, 37, 39, 51, 52, 71, 72, 77, 78, 84, 86, 93, "…", 640, 642, 642, 650, 651], "ζ = 1/2": [23, 23, 26, 26, 47, 47, 56, 56, 66, 66, 81, 81, 89, 89, 94, 94, 99, 99, 99, 99, 107, 107, 123, 123, 128, 128, 133, 133, 137, 137, "…", 590, 590, 635, 635, 640, 640, 642, 642, 650, 650]}, "(0, 0, ζ)": {"ζ = 0": [0, 0, 0, 25, 25, 51, 61, 61, 68, 68, 69, 72, 93, 94, 95, 97, 97, 102, 105, 105, 113, 120, "…", 637, 637, 638, 642, 642, 650, 655], "ζ = 1/4*": [13, 13, 22, 29, 29, 48, 56, 56, 72, 72, 73, 75, 86, 93, 96, 97, 97, 104, 107, 107, 115, "…", 635, 635, 636, 644, 644, 651, 654], "ζ = 1/2": [19, 19, 31, 31, 39, 39, 52, 52, 76, 76, 79, 79, 86, 86, 95, 95, 101, 101, 111, 111, 118, 118, 121, 121, 123, 123, 131, 131, 133, 133, "…", 588, 588, 633, 633, 633, 633, 645, 645, 653, 653]}}, "density_of_states": {"bin_width_cm-1": 40, "percent_of_modes": [3, 5, 9, 11, 10, 11, 8, 8, 6, 8, 0, 3, 2, 1, 8, 3, 3]}, "mean_frequency_cm-1": 281, "mean_frequency_by_element_cm-1": {"Nb": 226, "P": 399, "S": 258}, "debye_temperature_of_the_mean_frequency_K": 539, "widest_gap_cm-1": 63, "branch_groups": [{"branches": 88, "range_cm-1": [0, 312], "kinetic_energy_percent": {"S": 80, "P": 11}}, {"branches": 4, "range_cm-1": [321, 328], "kinetic_energy_percent": {"S": 51, "Nb": 48}}, {"branches": 2, "range_cm-1": [338, 341], "kinetic_energy_percent": {"S": 66, "Nb": 33}}, {"branches": 2, "range_cm-1": [351, 352], "kinetic_energy_percent": {"S": 54, "Nb": 46}}, {"branches": 8, "range_cm-1": [378, 387], "kinetic_energy_percent": {"S": 87, "P": 12}}, {"branches": 2, "range_cm-1": [395, 395], "kinetic_energy_percent": {"S": 58, "P": 42}}, {"branches": 4, "range_cm-1": [458, 477], "kinetic_energy_percent": {"P": 55, "S": 45}}, {"branches": 2, "range_cm-1": [517, 519], "kinetic_energy_percent": {"P": 59, "S": 41}}, {"branches": 2, "range_cm-1": [544, 562], "kinetic_energy_percent": {"S": 50, "P": 50}}, {"branches": 10, "range_cm-1": [568, 590], "kinetic_energy_percent": {"S": 67, "P": 33}}, {"branches": 8, "range_cm-1": [630, 659], "kinetic_energy_percent": {"P": 61, "S": 39}}], "zero_point_energy_meV_per_atom": 52.2, "vibrational_free_energy_meV_per_atom": {"50 K": 52, "100 K": 49, "200 K": 36, "298 K": 13, "600 K": -93, "1000 K": -291}, "vibrational_entropy_J_per_K_mol_atoms": {"50 K": 2.8, "100 K": 7.9, "200 K": 17.7, "298 K": 25.4, "600 K": 41.2, "1000 K": 53.5}, "isochoric_heat_capacity_J_per_K_mol_atoms": {"50 K": 4.5, "100 K": 10.6, "200 K": 17.7, "298 K": 20.8, "600 K": 23.7, "1000 K": 24.5}, "isochoric_specific_heat_at_298_K_J_per_g_K": 0.557, "mean_on_site_force_constant_N_per_m": {"Nb": 350, "P": 367, "S": 173}, "rms_displacement_along_one_axis_at_298_K_Å": {"Nb": 0.123, "P": 0.134, "S": 0.15}, "rms_displacement_along_one_axis_at_0_K_Å": {"Nb": 0.039, "P": 0.051, "S": 0.058}, "rms_displacement_by_axis_at_298_K_Å": {"Nb": {"c": 0.141, "perpendicular to c": 0.114}, "P": {"c": 0.158, "perpendicular to c": 0.121}, "S": {"c": 0.165, "perpendicular to c": 0.142}}}, "structure": {"cell": {"a": 12.155, "c": 7.579}, "sites": [["Nb", "4f", 0.0832, 0.4168, 0.25], ["P", "8i", 0.075, 0.1737, 0.0746], ["S", "8i", 0.0095, 0.7762, 0.2863], ["S", "8i", 0.0214, 0.8537, 0.8456], ["S", "8i", 0.0582, 0.5591, 0.4868], ["S", "8i", 0.1843, 0.2874, 0.0089]], "relaxed_in": "r²SCAN", "starting_structure": "a measured one from the Crystallography Open Database"}, "ground_state": {"method": "r²SCAN", "program": "dft", "energy_above_hull_meV_per_atom": 0, "magnetic_order": "none"}, "notes_on_the_results": {"notes": ["The zone's boundary is listed only where a wave doubles the cell. The softest mode there has 67% of its kinetic energy on S, 21% on Nb and 13% on P, and moves the atoms mostly perpendicular to c. S moves furthest.", "The remaining notes are on the crystal's structure and ground state.", "Its volume ends 7% larger than in the measured structure from which it began, which is beyond the usual error."]}, "run_times": {"this_property": ["r²SCAN single point, 153 runs: from 22 s (44 atoms, 32 k-points) to 88 s (88 atoms, 16 k-points) on 16 vCPUs (AMD EPYC), summing to 2.4 h.", "r²SCAN DFPT permittivity and Born charges with their ground state (44 atoms, 16 k-points, further k-points of its own for the field's response): 37 s on 16 vCPUs (AMD EPYC).", "phonopy, phonon spectrum and thermal properties from given force constants (44 atoms): 6 s on 4 vCPUs (AMD EPYC).", "phonopy, phonon density of states from given force constants (44 atoms): 2 s on 4 vCPUs (AMD EPYC).", "phonopy, phonon dispersion from given force constants (44 atoms): 3 s on 4 vCPUs (AMD EPYC).", "Together these used 39 vCPU-hours."]}}